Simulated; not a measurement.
{"formula": "Al2O3", "space_group": "R-3c", "property": "the electronic and static permittivities, Born charges and optical vibrations at Γ", "method": {"name": "the dielectric response, starting from the crystal as relaxed in r²SCAN+D3", "program": "our DFT code", "run_in": "r²SCAN+D3", "as_run": ["Our DFT code calculated the response to a field and the vibrations at Γ by perturbation theory in r²SCAN+D3, for the relaxed crystal."], "by_quantity": ["birefringence: r²SCAN+D3, of the electrons alone, at long wavelengths; in size", "refractive index: r²SCAN+D3, of the electrons alone, at long wavelengths"], "in_general": "Perturbation theory gives the electronic permittivity and, except in most magnets, the Born charges. Where it can't take the ground state's functional, another stands in. Harmonic vibrations give the ions' part. Against measurements, r²SCAN's electronic permittivity was typically 5% off (HSE06's 2%), at worst 31% high or 66% low, and the top frequency 3%. Across 120 crystals, r²SCAN's static permittivity was typically 4% off below 20, and 21% above. Our DFT code gives the electrons' response and force constants. A repeat uses VASP. Our own scripts take slopes where runs give only forces or Berry phases, impose symmetry and sum rules, find the modes, and apply Gonze and Lee's formulas."}, "notes": ["Our DFT code calculated the response to a field and the vibrations at Γ by perturbation theory in r²SCAN+D3, for the relaxed crystal."], "structure": {"cell": {"a": 4.746, "c": 12.957}, "sites": [["Al", "12c", 0, 0, 0.1481], ["O", "18e", 0.3064, 0, 0.25]], "relaxed_in": "r²SCAN+D3", "starting_structure": "a measured one from the Crystallography Open Database"}, "values": {"electronic_permittivity": 3.05, "static_permittivity": 9.7, "refractive_index": 1.746, "birefringence": 0.009, "lowest_optical_vibration_at_Γ_in_cm⁻¹": 311, "highest_vibration_at_Γ_without_the_longitudinal_shift_in_cm⁻¹": 767, "highest_vibration_at_Γ_with_the_longitudinal_shift_in_cm⁻¹": 914}, "notes_on_the_results": {"notes": ["Electronic permittivity ε∞, with the ions held: 3.06 in the plane of a and b and 3.03 along c, with a mean of 3.05. Well below the gap and above the vibrations, the mean gives a refractive index of 1.746, and the birefringence is 0.009, with the lower index for a field along c.", "Born charges in e, as means over directions: Al +2.96, O −1.98 (principal values −2.23, −2.08 and −1.62).", "Static permittivity, with the ions free and the cell held: 9.11 in the plane of a and b and 11.0 along c, with a mean of 9.75. Of the 6.70 that the ions add to the mean, 2.09 comes from the vibration at 403 cm⁻¹ (kinetic energy 65% O and 35% Al), 1.99 from that at 579 cm⁻¹ (73% O and 27% Al) and 1.74 from that at 445 cm⁻¹ (60% O and 40% Al). The lowest vibration that adds 0.1 or more is at 390 cm⁻¹ (73% Al and 27% O), and adds 0.17. The polar vibrations' mean frequency, weighted by what each adds and taken over inverse squares, is 467 cm⁻¹.", "Optical vibrations at Γ, without the longitudinal shift, run from 311 to 767 cm⁻¹, and number 27. The lowest one's kinetic energy is 97% Al, and the highest one's 98% O. With the field that a long polar wave brings, the highest frequency in any direction is 914 cm⁻¹, and that vibration's kinetic energy is 54% O and 46% Al."]}, "run_times": {"this_calculation": ["Our DFT code, r²SCAN+D3 DFPT Γ-point phonons, permittivity and Born charges with their ground state (10 atoms, 100 k-points): 19 s on 16 vCPUs (Intel Xeon)."]}}